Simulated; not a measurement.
{"formula": "Y12Ru3In2", "space_group": "I4/mmm", "property": "Mössbauer parameters", "of": {"nucleus": "99Ru"}, "method": {"name": "r²SCAN", "program": "dft", "known_error": "In our tests its isomer shifts missed 11 measured ones by 0.06 mm/s on average, of a range of 1.9."}, "notes": ["The parameters are for atoms at rest. Velocities are for the γ ray of 89.4 keV. The coupling is eQVzz, for the excited level's tabulated quadrupole moment Q of +231 mb (Stone, IAEA, INDC(NDS)-0833, 2021). A site's number counts its element's sites in the structure's order.", "The hyperfine field rests on the calculated magnetic order, leaves out its orbital and dipolar parts, which can be as large, and isn't given as a value. In our tests on two oxides, with parallel spins, it was 0.9 and 2.9 times the measured one.", "The isomer shift is against Ru metal, from the density at the nucleus by a straight line that is fitted to the measured shifts of 11 sites. Four of those are complex ions, which we calculated in salts of our own choice. We haven't compared this nucleus's calculated couplings with measured ones.", "Spin–orbit coupling is left out, which can move the gradients at and beside In. In our tests it moved some heavy elements' by next to nothing, and Bi's in Bi₂Se₃ by over half.", "The gradients are those of the magnetic state, whose order, uneven filling of the orbitals or slight distortion can give a site a gradient or an asymmetry that the structure's symmetry forbids."], "caution": "The crystal's structure or ground state is in some doubt; see the notes after the results.", "values": {"sites": {"Ru1": {"isomer_shift_mm_per_s": 0.0, "quadrupole_coupling_mm_per_s": 0.08, "Vzz_1e21_V_per_m2": 1.02, "asymmetry": 0, "Vzz_axis": "along c", "contact_hyperfine_field_T": null}, "Ru2": {"isomer_shift_mm_per_s": 0.19, "quadrupole_coupling_mm_per_s": -0.71, "Vzz_1e21_V_per_m2": -9.16, "asymmetry": 0, "Vzz_axis": "along c (towards a neighbouring Ru)", "contact_hyperfine_field_T": null}}, "mean_isomer_shift_mm_per_s": 0.13}, "structure": {"cell": {"a": 9.742, "c": 9.854}, "sites": [["Y", "8h", 0.318, 0.318, 0], ["Y", "16n", 0, 0.2423, 0.1842], ["Ru", "2a", 0, 0, 0], ["Ru", "4e", 0, 0, 0.3446], ["In", "4c", 0, 0.5, 0]], "relaxed_in": "r²SCAN", "starting_structure": "a guess, made by putting other elements into another crystal's structure, and relaxing or resizing it with learned potentials"}, "ground_state": {"method": "r²SCAN", "program": "dft", "energy_above_hull_meV_per_atom": 8, "magnetic_order": "ferromagnetic", "kind_of_order_is_decided_in_this_method": false}, "notes_on_the_results": {"notes": ["At Ru1, a coarser mesh of k-points changes the quadrupole coupling by 0.01 mm/s.", "At Ru1 the calculation gives a contact hyperfine field of +0.6 T, counted as positive along the crystal's net spin moment.", "At Ru2 the calculation gives a contact hyperfine field of −1.4 T, counted as positive along the crystal's net spin moment.", "By Löwdin's projections, Ru1's d orbitals hold 7.46 electrons, and dxy + dx²−y² − (dxz + dyz)/2 − dz² is +0.04, with z along the axis of Vzz; Ru2's d orbitals hold 7.59 electrons, and dxy + dx²−y² − (dxz + dyz)/2 − dz² is +0.03, with z along the axis of Vzz. These counts move charge from anions to cations, so they compare only between sites with like neighbours, and to about 0.03 electron. A positive imbalance makes Vzz more positive, but uneven p orbitals, which aren't counted, often outweigh it.", "The remaining notes are on the crystal's structure and ground state.", "The magnetic order is undecided, since the lowest states are too close to rank with confidence. DFT often gives a metal weak moments that the real one lacks, so this one's may not be real."]}, "run_times": {"this_property": ["r²SCAN single point with electric field gradients, 2 runs (17 atoms, spin-polarised): 36 s (192 k-points) and 90 s (8×8×8 k-mesh) on 16 vCPUs (AMD EPYC).", "r²SCAN single point (17 atoms, 192 k-points, spin-polarised): 46 s on 16 vCPUs (AMD EPYC).", "Together these used 46 vCPU-minutes."]}}